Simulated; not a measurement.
{"formula": "TlAg2AuF8", "space_group": "P-1", "property": "effective masses", "method": {"name": "r²SCAN without spin–orbit coupling or phonons, as the bare bands' conductivity masses, averaged over each edge's carriers at 300 K", "program": "The DFT code and BoltzTraP2 26.3.1"}, "notes": ["A carrier's mass is the harmonic mean over directions.", "The distance to the next band is the least at one k-point, among the states within 0.1 eV of the edge.", "Spin–orbit coupling on its heavy atoms can change the masses markedly.", "Values are capped at 50 mₑ. A heavier mass is only rough, and the interpolation's noise can make it far too light.", "Coordinates of k are in the reciprocal axes of the conventional cell.", "The remaining notes are on the crystal's structure and ground state.", "r²SCAN puts Cu's and Ag's filled d levels too high, so such a compound's gap is typically 1 to 2 eV too narrow, and can close."], "caution": "Some of these results are doubtful; see the notes after them.", "structure": {"cell": {"a": 3.62, "b": 5.225, "c": 9.548, "alpha": 91.6, "beta": 96.88, "gamma": 88.64}, "sites": [["Tl", "1a", 0, 0, 0], ["Ag", "2i", 0.4112, 0.506, 0.7202], ["Au", "1b", 0, 0, 0.5], ["F", "2i", -0.0462, 0.7012, 0.8468], ["F", "2i", 0.1096, 0.8223, 0.3278], ["F", "2i", 0.2699, 0.3008, 0.458], ["F", "2i", 0.4653, 0.187, 0.9054]], "relaxed_in": "r²SCAN", "starting_structure": "a calculated one from the Alexandria database"}, "values": {"electron_mass_mₑ": 0.63, "electron_masses_by_direction_mₑ": {"at 28° from [1−10]": 0.54, "at 13° from [110]": 0.58, "at 7° from [1−11]": 0.87}, "electron_density_of_states_mass_mₑ": 0.62, "effective_density_of_conduction_states_at_300_K_per_cm3": 1.2e+19, "conduction_bottom_at": "Γ", "distance_to_the_next_conduction_band_eV": 0.36, "hole_mass_mₑ": 11, "hole_masses_by_direction_mₑ": {"at 3° from a": 5.5, "at 23° from [011]": 12, "at 13° from [01−1]": "over 50"}, "hole_density_of_states_mass_mₑ": 15, "effective_density_of_valence_states_at_300_K_per_cm3": 1.4e+21, "valence_top_at": "Γ", "distance_to_the_next_valence_band_eV": 0.0}, "ground_state": {"method": "r²SCAN", "program": "dft", "energy_above_hull_meV_per_atom": 32, "magnetic_order": "none"}, "notes_on_the_results": {"notes": ["Holes, whose edge lies at Γ: 5.51 mₑ at 3° from a, 12.5 at 23° from [011] and 160 at 13° from [01−1], with a harmonic mean of 11.2. Their density-of-states mass, with all bands and valleys, is 14.8 mₑ. At the edge's own wavevector, the next band lies 0.07 eV lower. Among the states within 0.1 eV of the edge, that vertical distance falls to zero.", "With spin–orbit coupling the valence top is at a point near k = (0.03, 0.19, −0.33), so the holes' masses may differ from these.", "The gap of these bands, 1.03 eV, is well under HSE06's with spin–orbit coupling, 2.30, so their edges may be other states than the real ones, or have other shapes.", "The remaining notes are on the crystal's structure and ground state.", "The crystal's relaxation moved far from the starting structure."], "on_the_method": {"known_error": "We have no test on bands as narrow as its holes', whose masses depend strongly on the functional, and whose real carriers often hop as small polarons."}}, "run_times": {"this_property": ["r²SCAN single point with band energies, 5 runs (12 atoms, 56 k-points): from 8 s (bands at 248 k-points) to 17 s (bands at 320 k-points) on 16 vCPUs (Intel Xeon), summing to 64 s.", "r²SCAN single point with band energies (12 atoms, 56 k-points, bands at 1 k-point): 12 s on 4 vCPUs (Intel Xeon).", "BoltzTraP2, band interpolation and Boltzmann transport (12 atoms, 6 bands, 677 irreducible k-points): 13 s on 4 vCPUs (Intel Xeon).", "Together these used 19 vCPU-minutes."]}}